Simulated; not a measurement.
{"formula": "BiIn2S4", "space_group": "P4/nnc", "property": "dielectric response", "method": {"name": "r²SCAN perturbation theory for the field, and r²SCAN+rVV10 finite displacements for the vibrations, at 0 K", "program": "dft", "known_error": "In our tests of r²SCAN on salts of Pb or Bi, without spin–orbit coupling, the static permittivity was typically 17% from the measured one and up to 68% (12 crystals), and no electronic permittivity under 10 was compared with a measurement."}, "notes": ["The indices and the reflectance, at normal incidence, hold well below the gap and above the vibrations, and the polarisability is by Clausius and Mossotti's relation. A single permittivity is a mean over directions, and the single index and the reflectance follow from the mean electronic permittivity. The principal indices are listed lowest first, and the birefringence is their spread.", "Tensors have x along a and y in the plane of a and b, and a Born tensor is that of the atom at its site's listed position, with a row for each direction of the field. An element's sites are numbered in the structure's order.", "The listed frequencies are harmonic, at Γ and transverse, with each degenerate set given once. Stability away from Γ wasn't calculated.", "The remaining notes are on the crystal's structure and ground state.", "Without spin–orbit coupling, the gap in r²SCAN+rVV10 of a compound of Pb, Bi or Po can be far wider than the real one, as it is in PbTe and Bi₂Te₃.", "With spin–orbit coupling a gap in r²SCAN+rVV10 is usually too narrow, so it needn't be nearer the real one than the gap without."], "structure": {"origin_choice": 2, "cell": {"a": 7.565, "c": 13.199}, "sites": [["Bi", "4e", 0.25, 0.25, 0.1284], ["In", "4c", 0.25, 0.75, 0.75], ["In", "4d", 0.25, 0.75, 0], ["S", "16k", 0.0797, 0.5724, 0.6256]], "relaxed_in": "r²SCAN+rVV10", "starting_structure": "a guess, made by putting other elements into another crystal's structure, and relaxing or resizing it with learned potentials"}, "values": {"static_permittivity": 14.9, "electronic_permittivity": 6.52, "ionic_permittivity": 8.38, "refractive_index": 2.55, "principal_refractive_indices": [2.551, 2.551, 2.562], "birefringence": 0.011, "reflectance_below_the_gap": 0.191, "electronic_polarisability_Å3_per_formula_unit": 29.2, "static_permittivity_tensor": [[17.6, 0, 0], [0, 17.6, 0], [0, 0, 9.41]], "electronic_permittivity_tensor": [[6.51, 0, 0], [0, 6.51, 0], [0, 0, 6.56]], "born_charges_e": [{"site": "Bi", "mean": 3.22, "tensor": [[4.53, 1.04, 0], [-1.04, 4.53, 0], [0, 0, 0.62]]}, {"site": "In1", "mean": 2.78, "tensor": [[3.49, 0, 0], [0, 1.55, 0], [0, 0, 3.3]]}, {"site": "In2", "mean": 3.01, "tensor": [[2.54, -0.86, 0], [0.86, 2.54, 0], [0, 0, 3.93]]}, {"site": "S", "mean": -2.25, "tensor": [[-3.51, -0.23, 0.1], [0, -1.28, -0.08], [0.26, -0.06, -1.96]]}], "infrared_active_frequencies_cm-1": [34, 43, 59, 61, 79, 91, 152, 164, 170, 218, 258, 259, 265, 284, 293, 345], "permittivity_that_each_adds": [0.68, 0.01, 0.01, 0.37, 0.21, 0.4, 4.29, 0.0, 0.61, 0.02, 0.0, 0.91, 0.01, 0.81, 0.03, 0.0], "other_optical_frequencies_cm-1": [25, 42, 44, 53, 62, 66, 71, 91, 105, 107, 109, 111, 122, 124, 154, 156, 174, 194, 196, 205, 205, 208, 208, 217, 264, 265, 270, 273, 275, 277, 278, 287, 293, 296, 305, 319, 323, 335, 336, 336, 337, 355], "highest_polar_longitudinal_frequency_cm-1": 345}, "ground_state": {"method": "r²SCAN+rVV10", "program": "dft", "energy_above_hull_meV_per_atom": 41, "magnetic_order": "none"}, "notes_on_the_results": {"notes": ["Of the 8.38 that the ions add to the mean permittivity, 4.29 comes from the vibration at 152 cm⁻¹ (kinetic energy 85% S), 0.91 from that at 259 cm⁻¹ (67% S and 33% In) and 0.81 from that at 284 cm⁻¹ (80% S and 19% In). The lowest vibration that adds 0.1 or more is at 34 cm⁻¹ (66% In, 18% Bi and 16% S), and adds 0.68. The polar vibrations' mean frequency, weighted by what each adds and taken over inverse squares, is 92 cm⁻¹.", "The lowest optical vibration's kinetic energy is 46% Bi, 37% In and 17% S, and the highest one's 82% S and 18% In.", "The structure's symmetry forbids piezoelectricity."]}, "run_times": {"this_property": ["r²SCAN+rVV10 finite-difference Γ-point phonons with their ground state (28 atoms, 18 k-points): 2.4 min on 16 vCPUs (AMD EPYC).", "r²SCAN DFPT permittivity and Born charges with their ground state (28 atoms, 18 k-points, further k-points of its own for the field's response): 45 s on 16 vCPUs (AMD EPYC).", "Together these used 51 vCPU-minutes."]}}